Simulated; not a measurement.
{"formula": "Cu3PO4", "space_group": "P-3m1", "property": "large polarons", "method": {"name": "r²SCAN, by Fröhlich's model and Feynman's solution of it, from the band masses, the Born charges and the vibrations at Γ", "program": "dft", "known_error": "In our tests on six simple semiconductors and halides, the electrons' coupling lay within 20% of the value that follows from measurements in five (listed by Devreese, arXiv:cond-mat/0004497) and was half of it in CuCl (whose measured phonon we took from memory), and holes, edges of d or f bands and compounds of Pb, Bi or Po weren't tested."}, "notes": ["Masses are in electron masses, at the polar phonons' energy from each band edge, and α is the Fröhlich coupling. The model leaves out short-range forces, which can trap a carrier whatever its α.", "The remaining notes are on the crystal's structure and ground state.", "r²SCAN binds monovalent Cu in oxides too weakly against divalent Cu and the metal, by about 0.1 eV for each Cu atom in our test against measurement. So it makes Cu₂O unstable against CuO and Cu, though the real one is stable.", "r²SCAN puts Cu's and Ag's filled d levels too high, so such a compound's gap is typically 0.8 to 1.5 eV too narrow, and can close."], "caution": "Some of these results are doubtful; see the notes after them.", "values": {"electron_frohlich_coupling": 3.18, "electron_polaron_binding_meV": 108, "electron_polaron_mass_m_e": 1.9, "hole_frohlich_coupling": 5.89, "hole_polaron_binding_meV": null, "hole_polaron_mass_m_e": null, "mean_longitudinal_polar_phonon_meV": 33}, "structure": {"cell": {"a": 6.308, "c": 5.272}, "sites": [["Cu", "6i", 0.1332, 0.8668, 0.2343], ["P", "2d", "1/3", "2/3", 0.8076], ["O", "2d", "1/3", "2/3", 0.0991], ["O", "6i", 0.2018, 0.7982, 0.6999]], "relaxed_in": "r²SCAN", "starting_structure": "a calculated one from the Open Quantum Materials Database"}, "ground_state": {"method": "r²SCAN", "program": "dft", "energy_above_hull_meV_per_atom": 98, "magnetic_order": "none"}, "notes_on_the_results": {"notes": ["ε∞ is 4.66 and ε₀ is 14.4, and 1/ε∞ − 1/ε₀, as a mean over directions, is 0.145. The longitudinal polar modes that screen most lie between 15 and 134 meV. One mean stands for them only roughly.", "Electrons, at Γ: the conductivity mass is 0.81, and α uses ⟨√m⟩² = 0.96. Summed over the polar modes, α is 3.18, and with a mean phonon of 32 meV the length √(ħ/2mω) is 11.0 Å. The polaron is bound by 108 meV, and its mass is 1.9. With the band's anisotropy, the coupling is taken to add to the polaron's mass as α = 3.80 would in a round band. By direction and band, the masses run from about 0.57 to 4.7 or more, so one mass stands for them only roughly.", "Holes, at M: the conductivity mass is 2.7, and α uses ⟨√m⟩² = 3.3. Summed over the polar modes, α is 5.89, and with a mean phonon of 32 meV the length √(ħ/2mω) is 6.0 Å. The polaron is bound by 213 meV, and its mass is 44. With the band's anisotropy, the coupling is taken to add to the polaron's mass as α = 7.14 would in a round band. By direction and band, the masses run from about 1.6 to 16 or more, so one mass stands for them only roughly. The polaron's binding and mass count as no value, since so strongly coupled a carrier may well trap itself and hop, which a large polaron's model doesn't describe.", "The lowest vibration at Γ, at 6 cm⁻¹, is too near zero to tell whether the crystal would distort.", "With so narrow a calculated gap, ε∞ and a light band's mass can be far off, and the polarons' values with them."]}, "run_times": {"this_property": ["r²SCAN DFPT Γ-point phonons, permittivity and Born charges with their ground state (16 atoms, 150 k-points, 150-point k-mesh for the density and further k-points of its own for the field's response): 68 s on 16 vCPUs (AMD EPYC).", "r²SCAN single point with band energies (16 atoms, 150 k-points, bands at 56 k-points): 14 s on 4 vCPUs (AMD EPYC).", "r²SCAN single point with band energies (16 atoms, 150 k-points, bands at 98 k-points): 10 s on 16 vCPUs (AMD EPYC).", "Together these used 22 vCPU-minutes."]}}